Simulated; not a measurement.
{"formula": "Ag3ScF7", "space_group": "Cm", "property": "dielectric response", "method": {"name": "PBEsol+U (U = 5 eV on Ag) perturbation theory, at 0 K", "program": "dft", "known_error": "In our tests of PBEsol on magnetic insulators, nearly all with a U, the electronic permittivity was typically 17% above the measured one (17 crystals, whose mean errors ran from 5 to 40%), and the static one typically 15% off, mostly too high, and at worst by about 43% (19, many measured at room temperature), but no tested crystal had a moment on a 4d or 5d metal."}, "notes": ["HSE06, or a U, can also open a gap in a crystal that is really a metal, and an insulator's response then doesn't apply to it.", "The remaining notes are on the crystal's structure and ground state.", "Without a U, r²SCAN can turn an insulating oxide or halide with moments into a metal.", "r²SCAN can give a metal moments that are too large, or that the real one lacks, and can choose the wrong order."], "caution": "Some of these results are doubtful; see the notes after them.", "values": {"static_permittivity": null, "electronic_permittivity": null, "ionic_permittivity": null, "refractive_index": null, "principal_refractive_indices": null, "birefringence": null, "reflectance_below_the_gap": null, "electronic_polarisability_Å3_per_formula_unit": null, "static_permittivity_tensor": null, "electronic_permittivity_tensor": null, "born_charges_e": null, "infrared_active_frequencies_cm-1": null, "permittivity_that_each_adds": null, "other_optical_frequencies_cm-1": null, "highest_polar_longitudinal_frequency_cm-1": null}, "structure": {"cell": {"a": 7.903, "b": 7.439, "c": 6.262, "beta": 122.88}, "sites": [["Ag", "2a", 0, 0, 0], ["Ag", "4b", 0.0077, 0.2651, 0.4814], ["Sc", "2a", 0.4548, 0, 0.9494], ["F", "2a", 0.1339, 0, 0.6947], ["F", "2a", 0.338, 0, 0.1931], ["F", "2a", 0.6752, 0, 0.8739], ["F", "4b", 0.1223, 0.3058, 0.2192], ["F", "4b", 0.3821, 0.2293, 0.7287]], "relaxed_in": "r²SCAN", "starting_structure": "a calculated one from the Alexandria database"}, "ground_state": {"method": "r²SCAN", "program": "dft", "energy_above_hull_meV_per_atom": 43, "magnetic_order": "ferromagnetic", "kind_of_order_is_decided_in_this_method": false}, "notes_on_the_results": {"notes": ["No permittivity is given. In r²SCAN the gap is under 0.3 eV, so the crystal was relaxed again in PBEsol+U, with a U of 5 eV on Ag. These results are for that crystal, and the structure that is given is the one from which it began. The new cell is 0.8% larger, and its gap on the k-mesh is 0.01 eV. In PBEsol+U the crystal has no gap, so it screens a steady field completely.", "The crystal has no gap in r²SCAN, and a separate run found one of 0.12 eV in HSE06.", "The remaining notes are on the crystal's structure and ground state.", "Started from a learned potential's guess instead, DFT relaxes the crystal into another form, with space group Cm and 13.94 Å³ per atom, which is 4 meV per atom lower.", "The magnetic order is undecided, since the lowest states are too close to rank with confidence.", "The ground state's Fermi level lies about 0.1 eV below a gap of about 2.4 eV, with 1 hole between them for every 11 atoms."]}, "run_times": {"this_property": ["PBEsol+U single point, 4 runs (11 atoms, spin-polarised): from 8 s (60 k-points) to 11 s (36 k-points, light settings) on 4 vCPUs (Intel Xeon), summing to 37 s.", "PBEsol+U single point (11 atoms, 567 k-points, spin-polarised): 49 s on 16 vCPUs (Intel Xeon).", "PBEsol+U search for the lowest filling of the orbitals, 2 runs (11 atoms, spin-polarised, light settings): 10 s (18 k-points) and 42 s (16 k-points) on 4 vCPUs (Intel Xeon).", "PBEsol+U relaxation (11 atoms, 245 k-points, spin-polarised, 8 steps): 24 s on 16 vCPUs (AMD EPYC).", "PBEsol+U single point with band energies, 2 runs (11 atoms, 567 k-points, spin-polarised): 28 s (bands at 20 k-points) and 67 s (bands at 383 k-points) on 16 vCPUs (Intel Xeon).", "Together these used 51 vCPU-minutes."]}}